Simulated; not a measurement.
{"formula": "AgCuSbTe3", "space_group": "P2_1/m", "property": "Bader charges", "method": {"name": "r²SCAN+rVV10, with Bader's analysis of the density", "program": "our DFT code", "known_error": "In our tests on over 100 crystals, our DFT code's and VASP's mean charges of an element differed by 0.01 e in the median, and by about 0.3 e at most, in perchlorates, where our DFT code's match a calculation with all the electrons."}, "notes": ["A Bader charge is not an oxidation state: in a salt it's usually smaller, and in an alloy it also counts how the atoms share the space.", "Our own script averages the atoms' charges, and gives any maximum of the density on a bond between two like atoms of a non-metal or metalloid to those atoms.", "Electrons between the atoms, as in an electride, count as an atom's unless the density has a maximum there.", "The values leave out spin–orbit coupling."], "structure": {"cell": {"a": 8.36, "b": 4.294, "c": 8.974, "beta": 96.44}, "sites": [["Ag", "2e", 0.1463, 0.25, 0.1573], ["Cu", "2e", 0.575, 0.25, 0.4915], ["Sb", "2e", 0.6479, 0.25, 0.1836], ["Te", "2e", 0.0985, 0.25, 0.841], ["Te", "2e", 0.2555, 0.25, 0.4686], ["Te", "2e", 0.6155, 0.25, 0.8583]], "relaxed_in": "r²SCAN+rVV10", "starting_structure": "a calculated one from the Alexandria database"}, "values": {"mean_charges_e": {"Ag": 0.17, "Cu": 0.15, "Sb": 0.52, "Te": -0.28}, "mean_basin_volumes_Å3": {"Ag": 20.0, "Cu": 14.5, "Sb": 25.1, "Te": 33.5}}, "ground_state": {"method": "r²SCAN+rVV10", "program": "our DFT code", "energy_above_hull_meV_per_atom": 48, "magnetic_order": "none"}, "run_times": {"this_property": ["Our DFT code, r²SCAN+rVV10 single point with Bader charges (12 atoms, 300 k-points): 16 s on 16 vCPUs (AMD EPYC)."]}}